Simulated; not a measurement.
{"formula": "Ca3HgF8", "space_group": "Pm-3m", "property": "effective masses", "method": {"name": "r²SCAN without spin–orbit coupling or phonons, as the bare bands' conductivity masses, averaged over each edge's carriers at 300 K", "program": "The DFT code and BoltzTraP2 26.3.1", "known_error": "In our tests against HSE06 with spin–orbit coupling, r²SCAN's mean masses were 8% off for the electrons of 12 semiconductors and 13% off for the holes of nine, which were mostly too light."}, "notes": ["The distance to the next band is the least at one k-point, among the states within 0.1 eV of the edge.", "Spin–orbit coupling on its heavy atoms can change the masses markedly.", "The remaining notes are on the crystal's structure and ground state.", "The gap of a halide in r²SCAN is typically 25 to 35% too narrow, by our tests.", "With spin–orbit coupling a gap in r²SCAN is usually too narrow, so it needn't be nearer the real one than the gap without."], "values": {"electron_mass_mₑ": 0.71, "electron_density_of_states_mass_mₑ": 0.69, "effective_density_of_conduction_states_at_300_K_per_cm3": 1.4e+19, "conduction_bottom_at": "Γ", "distance_to_the_next_conduction_band_eV": 4.1, "hole_mass_mₑ": 2.5, "hole_density_of_states_mass_mₑ": 5.1, "effective_density_of_valence_states_at_300_K_per_cm3": 2.9e+20, "valence_top_at": "X", "distance_to_the_next_valence_band_eV": 0.25}, "structure": {"cell": {"a": 5.472}, "sites": [["Ca", "3c", 0, 0.5, 0.5], ["Hg", "1a", 0, 0, 0], ["F", "8g", 0.2532, 0.2532, 0.2532]], "relaxed_in": "r²SCAN", "starting_structure": "a calculated one from the Alexandria database"}, "ground_state": {"method": "r²SCAN", "program": "dft", "energy_above_hull_meV_per_atom": 2, "magnetic_order": "none"}, "run_times": {"this_property": ["r²SCAN single point with band energies, 2 runs (12 atoms, 54 k-points): 12 s (bands at 28 k-points) and 21 s (bands at 90 k-points) on 4 vCPUs (Intel Xeon).", "r²SCAN single point with band energies, 3 runs (12 atoms, 54 k-points): from 7 s (bands at 146 k-points) to 20 s (bands at 320 k-points) on 16 vCPUs (Intel Xeon), summing to 37 s.", "BoltzTraP2, band interpolation and Boltzmann transport (12 atoms, 4 bands, 224 irreducible k-points): 5 s on 4 vCPUs (AMD EPYC).", "Together these used 12 vCPU-minutes."]}}